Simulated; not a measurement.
{"formula": "SrCo3Si2", "space_group": "P6/mmm", "property": "optical response and colour of a metal", "method": {"name": "r²SCAN", "program": "dft", "known_error": "In our tests on 21 metals, its reflectance near 633 nm missed the measured one by 4 percentage points in the median, but by 19 to 28 in copper, TiN and AuAl₂, and in an earlier test by 38 in VN."}, "notes": ["The spectrum is that of independent particles, without local fields or spin–orbit coupling. The free electrons' damping isn't calculated, but taken as 0.1 eV. The transitions between bands are smeared by 0.1 eV, and their lifetimes, which would smooth peaks and dips, are left out.", "A reflectance is a flat surface's at normal incidence, and the colour is that of its mirror reflection in daylight. They and ε are means over polarisations. The film is free-standing and has that mean ε, and the sunlight is AM1.5G. The sphere is far smaller than the wavelength, and a value for a range is a mean over photon energy.", "The lowest plasmon is taken as the first energy at which ε₁ rises through zero with an ε₂ under 2, or under 5 if that zero is sharp. The strongest peak of energy loss can lie far higher. Over 8 eV ε₁ often grazes zero, so the plasmon can be many eV wide, and another zero could have counted. Its energy hasn't been tested against measurement.", "The remaining notes are on the crystal's structure and ground state.", "r²SCAN puts the magnetic metals Cr, Fe and Co too low in energy beside many of their compounds, so one that has been made can seem unstable, most of all where that element is among its competing phases."], "caution": "The crystal's structure or ground state is in some doubt; see the notes after the results.", "values": {"unscreened_plasma_energy_of_free_electrons_eV": 4.12, "least_unscreened_plasma_energy_over_polarisations_eV": 2.3, "polarisation_of_plasmon_and_onset": "along c", "lowest_plasmon_eV": 16.22, "interband_onset_eV": null, "reflectance_percent": {"450 nm": 37, "550 nm": 50, "633 nm": 51, "650 nm": 52}, "permittivity_at_633_nm": {"ε1": -2.5, "ε2": 13}, "interband_ε2": {"0.5 eV": 30, "0.75 eV": 42, "1 eV": 30, "1.25 eV": 21, "1.5 eV": 16, "2 eV": 13, "3 eV": 6.8, "5 eV": 8.5}, "plasmonic_quality_−ε1/ε2_at_633_nm": 0.19, "colour_CIELAB": {"L*": 76, "a*": -3, "b*": 14, "C*": 14}, "sunlight_absorbed_by_an_opaque_piece_percent": 44, "daylight_through_a_10_nm_film_percent": 38, "width_of_hyperbolic_range_eV": 0.0, "absorption_of_a_small_sphere_in_water_um2_per_um3": {"400 to 700 nm": 25, "700 to 1350 nm": 6.0}, "mean_interband_ε2_from_800_to_2500_nm": 28}, "structure": {"cell": {"a": 5.429, "c": 3.358}, "sites": [["Sr", "1a", 0, 0, 0], ["Co", "3g", 0.5, 0, 0.5], ["Si", "2c", "1/3", "2/3", 0]], "relaxed_in": "r²SCAN", "starting_structure": "a calculated one from the Alexandria database"}, "ground_state": {"method": "r²SCAN", "program": "dft", "energy_above_hull_meV_per_atom": 119, "magnetic_order": "none", "kind_of_order_is_decided_in_this_method": false}, "notes_on_the_results": {"notes": ["The free electrons' plasma energy is 4.12 eV (2.3 across c and 6.4 along c). The plasmon is given for light polarised along c, where the crystal conducts best. That polarisation's ε₁ first rises through zero at 2.96 eV, but with an ε₂ of 5.4 that is too damped to count as a plasmon. The lowest zero that is sharp, or has little loss, is the plasmon at 16.22 eV.", "Up to 8 eV, the mean ε₂ of the transitions between bands has local peaks of 44 at 0.8 eV and 11 at 4.5 eV. For light polarised along c, the ε₂ of the transitions between bands is already over 1 at 0.3 eV, the lowest energy that is looked at, so no onset is given. A clear window, in which it stays under 1 just above the plasmon, is looked for only where the plasmon lies under 5 eV.", "At 633 nm, depending on the polarisation, it reflects 49% across c and 56% along c, a contrast of 7 points.", "Between 0.5 and 5 eV, a small sphere of it in water absorbs with its most prominent peak at 2.80 eV, where its cross-section for each volume is 35 μm² per μm³ and ε is −2.7 + 5.6i for the polarisation that absorbs most. By 5 eV that cross-section has risen further, to 49. The sphere's plasmon needs ε₁ near −3.5 and a small ε₂.", "From 4.71 eV to 7.81 eV, ε₁ is negative for one polarisation and positive for another, and that is the widest of several such stretches. But to count as hyperbolic it has to be larger in size than ε₂ in both, and no such range is 0.05 eV wide. Within that stretch it comes nearest at 5.45 eV, where ε is 2.4 + 5.0i across c and −3.2 + 7.0i along c.", "The remaining notes are on the crystal's structure and ground state.", "The magnetic order is undecided, since the lowest states are too close to rank with confidence."]}, "run_times": {"this_property": ["r²SCAN single point with independent-particle optics (6 atoms, 832 k-points, 83 bands, k·p interpolation between the k-points): 59 s on 4 vCPUs (AMD EPYC)."]}}